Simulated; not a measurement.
{"formula": "Sr2Ir4AlSi3", "space_group": "P-4m2", "property": "Mössbauer parameters", "of": {"nucleus": "193Ir"}, "method": {"name": "r²SCAN", "program": "dft", "known_error": "These runs use's own PAW data, which differ from the ground state's."}, "notes": ["Spin–orbit coupling is left out, which can move the gradients at and beside Ir. In our tests it moved some heavy elements' by next to nothing, and Bi's in Bi₂Se₃ by over half."], "structure": {"cell": {"a": 4.166, "c": 10.254}, "sites": [["Sr", "2g", 0, 0.5, 0.2486], ["Ir", "1a", 0, 0, 0], ["Ir", "1b", 0.5, 0.5, 0], ["Ir", "2g", 0, 0.5, 0.6318], ["Al", "1c", 0.5, 0.5, 0.5], ["Si", "1d", 0, 0, 0.5], ["Si", "2g", 0, 0.5, 0.8791]], "relaxed_in": "r²SCAN", "starting_structure": "a calculated one from the Alexandria database"}, "values": {"sites": {"Ir1": {"isomer_shift_mm_per_s": 0.07, "quadrupole_splitting_mm_per_s": 2.51, "Vzz_1e21_V_per_m2": 16.3, "asymmetry": 0, "Vzz_axis": "along c"}, "Ir2": {"isomer_shift_mm_per_s": 0.06, "quadrupole_splitting_mm_per_s": 2.46, "Vzz_1e21_V_per_m2": 16.0, "asymmetry": 0, "Vzz_axis": "along c"}, "Ir3": {"isomer_shift_mm_per_s": 1.48, "quadrupole_splitting_mm_per_s": -3.06, "Vzz_1e21_V_per_m2": -18.3, "asymmetry": 0.73, "Vzz_axis": "along c (towards a neighbouring Si)"}}, "mean_isomer_shift_mm_per_s": 0.77}, "ground_state": {"method": "r²SCAN", "program": "dft", "energy_above_hull_meV_per_atom": 41, "magnetic_order": "none"}, "notes_on_the_results": {"notes": ["The parameters are for atoms at rest. Velocities are for the γ ray of 73 keV. The splitting has the sign of eQVzz, for the ground level's tabulated quadrupole moment Q of +751 mb (Stone, IAEA, INDC(NDS)-0833, 2021). A site's number counts its element's sites in the structure's order.", "By Löwdin's projections in the DFT code, Ir1's d orbitals hold 8.10 electrons, and dxy + dx²−y² − (dxz + dyz)/2 − dz² is −0.26, with z along the axis of Vzz; Ir2's d orbitals hold 8.10 electrons, and dxy + dx²−y² − (dxz + dyz)/2 − dz² is −0.25, with z along the axis of Vzz; Ir3's d orbitals hold 8.23 electrons, and dxy + dx²−y² − (dxz + dyz)/2 − dz² is +0.10, with z along the axis of Vzz. These counts move charge from anions to cations, so they compare only between sites with like neighbours, and to about 0.03 electron. A positive imbalance makes Vzz more positive, but uneven p orbitals, which aren't counted, often outweigh it.", "The isomer shift is against Ir metal, from the density at the nucleus by a straight line that is fitted to the measured shifts of 7 sites. So few sites make the known error itself unsure, and five of them are complex ions, which we calculated in salts of our own choice."]}, "run_times": {"this_property": ["r²SCAN single point with electric field gradients (10 atoms, 2,250 k-points): 2.8 min on 4 vCPUs (Intel Xeon).", "r²SCAN single point with electric field gradients on a coarser k-mesh as a check (10 atoms, 1,024 k-points): 74 s on 4 vCPUs (Intel Xeon).", "r²SCAN single point (10 atoms, 486 k-points): 24 s on 4 vCPUs (AMD EPYC).", "Together these used 18 vCPU-minutes."]}}